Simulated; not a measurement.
{"formula": "Mn2(AsO4)(OH)", "space_group": "Pnnm", "property": "dielectric response", "method": {"name": "r²SCAN+U (U = 1.7 eV on Mn) finite displacements for the vibrations and the Born charges, by forces and Berry phases, and HSE06 perturbation theory for the electronic permittivity, at 0 K, in its magnetic order and averaged over that order's domains", "program": "dft", "known_error": "In our tests of this method on magnetic insulators in which HSE06 gave a value, most of them with a U, the electronic permittivity was typically 5% from the measured one (12 crystals, whose mean errors reached 10%), and the static one typically 7% (15, many measured at room temperature, whose mean errors reached 21%), but no tested crystal was molecular or hydrogen-bonded."}, "notes": ["Perturbation theory here doesn't take r²SCAN with spin, so the electronic permittivity is HSE06's, on the same structure.", "Harmonic stretches of bonds to H lie several per cent above the real ones.", "Any group that turns in the real crystal, and would add to the static permittivity, is held here in one orientation.", "The indices and the reflectance, at normal incidence, hold well below the gap and above the vibrations, and the polarisability is by Clausius and Mossotti's relation. A single permittivity is a mean over directions, and the single index and the reflectance follow from the mean electronic permittivity. The principal indices are listed lowest first, and the birefringence is their spread.", "Tensors have x along a and y in the plane of a and b, and a Born tensor is that of the atom at its site's listed position, with a row for each direction of the field. An element's sites are numbered in the structure's order.", "The listed frequencies are harmonic, at Γ and transverse, with each degenerate set given once. Stability away from Γ wasn't calculated.", "The remaining notes are on the crystal's structure and ground state.", "In our tests on oxides of divalent Mn or Ni, the gap in r²SCAN with a U was mostly too narrow, by up to 1.8 eV.", "r²SCAN+U can choose the wrong magnetic order, or give one to a crystal that really has none."], "caution": "The crystal's structure or ground state is in some doubt; see the notes after the results.", "values": {"static_permittivity": 7.2, "electronic_permittivity": 2.94, "ionic_permittivity": 4.26, "refractive_index": 1.71, "principal_refractive_indices": [1.696, 1.711, 1.734], "birefringence": 0.039, "reflectance_below_the_gap": 0.069, "electronic_polarisability_Å3_per_formula_unit": 11.0, "static_permittivity_tensor": [[6.84, 0, 0], [0, 7.86, 0], [0, 0, 6.9]], "electronic_permittivity_tensor": [[2.87, 0, 0], [0, 3.01, 0], [0, 0, 2.93]], "born_charges_e": [{"site": "Mn1", "mean": 2.38, "tensor": [[2.4, 0.19, 0], [-0.26, 2.32, 0], [0, 0, 2.41]]}, {"site": "Mn2", "mean": 2.35, "tensor": [[2.24, 0.11, 0], [-0.13, 2.54, 0], [0, 0, 2.26]]}, {"site": "H", "mean": 0.37, "tensor": [[0.2, -0.01, 0], [0, 0.51, 0], [0, 0, 0.41]]}, {"site": "As", "mean": 3.41, "tensor": [[3.2, -0.15, 0], [-0.33, 3.64, 0], [0, 0, 3.4]]}, {"site": "O1", "mean": -1.73, "tensor": [[-2.11, -0.49, 0], [-0.3, -2.14, 0], [0, 0, -0.94]]}, {"site": "O2", "mean": -1.45, "tensor": [[-1.09, -0.21, 0], [-0.15, -1.75, 0], [0, 0, -1.52]]}, {"site": "O3", "mean": -1.81, "tensor": [[-2.09, 0.92, 0], [0.69, -1.75, 0], [0, 0, -1.6]]}, {"site": "O4", "mean": -1.76, "tensor": [[-1.37, 0.29, -0.12], [0.37, -1.69, -0.62], [-0.14, -0.56, -2.21]]}], "infrared_active_frequencies_cm-1": [71, 92, 107, 113, 134, 142, 145, 155, 199, 205, 208, 211, 236, 237, 247, 284, 298, 321, 336, 354, 367, 372, 394, 415, 435, 440, 460, 483, 496, 665, 762, 765, 778, 789, 795, 803, 806, 826, 859, 3750, 3751], "permittivity_that_each_adds": [0.01, 0.0, 0.02, 0.04, 0.17, 0.01, 0.08, 0.18, 0.43, 0.34, 0.42, 0.0, 0.35, 0.0, 0.01, 0.29, 0.3, 0.14, 0.06, 0.16, 0.2, 0.09, 0.01, 0.0, 0.13, 0.1, 0.01, 0.09, 0.06, 0.02, 0.13, 0.0, 0.18, 0.02, 0.14, 0.06, 0.01, 0.0, 0.0, 0.0, 0.0], "other_optical_frequencies_cm-1": [52, 84, 87, 93, 96, 103, 108, 110, 122, 133, 134, 136, 138, 149, 152, 167, 198, 199, 204, 205, 215, 220, 220, 225, 246, 261, 266, 279, 295, 299, 301, 317, 323, 329, 335, 346, 366, 367, 391, 405, 420, 422, 425, 426, 460, 471, 491, 493, 666, 670, 673, 776, 786, 789, 793, 793, 795, 806, 814, 847, 853, 890, 3751, 3753], "highest_polar_longitudinal_frequency_cm-1": 3752}, "measured": ["Measured: refractive index 1.715 (eveite, at 589 nm, orthorhombic crystal).", "Measured: size of the birefringence 0.032 (eveite, at 589 nm)."], "structure": {"cell": {"a": 8.536, "b": 8.728, "c": 6.33}, "sites": [["Mn", "4e", 0, 0, 0.2481], ["Mn", "4g", 0.1422, 0.3672, 0], ["H", "4g", 0.2168, 0.0827, 0], ["As", "4g", 0.2452, 0.7451, 0], ["O", "4g", 0.1043, 0.609, 0], ["O", "4g", 0.1136, 0.128, 0], ["O", "4g", 0.4172, 0.6471, 0], ["O", "8h", 0.2249, 0.8592, 0.2154]], "relaxed_in": "r²SCAN+U (U = 1.7 eV on Mn)", "starting_structure": "a measured one from the Crystallography Open Database"}, "ground_state": {"method": "r²SCAN+U", "program": "dft", "energy_above_hull_meV_per_atom": 0, "magnetic_order": "antiferromagnetic"}, "notes_on_the_results": {"notes": ["Of the 4.26 that the ions add to the mean permittivity, 0.43 comes from the vibration at 199 cm⁻¹ (kinetic energy 52% Mn, 27% As and 20% O), 0.42 from that at 208 cm⁻¹ (45% Mn, 37% O and 17% As) and 0.35 from that at 236 cm⁻¹ (38% O, 38% Mn and 24% As). The lowest vibration that adds 0.1 or more is at 134 cm⁻¹ (51% As, 28% O and 22% Mn), and adds 0.17. The polar vibrations' mean frequency, weighted by what each adds and taken over inverse squares, is 243 cm⁻¹. That leaves out those under 134 cm⁻¹, which together add only 0.08.", "The lowest optical vibration's kinetic energy is 59% O, 26% As and 15% Mn, and the highest one's 94% H.", "The structure's symmetry forbids piezoelectricity.", "For comparison, the crystal was relaxed again and calculated wholly in PBEsol, with a U of 3.9 eV on Mn. Its volume there is the same. Its gap on the k-mesh is then 1.90 eV. That gives a mean electronic permittivity of 3.31 and a static one of 7.82, with the lowest vibration at 50 cm⁻¹. That relaxation, and any run in PBEsol with phonons or Berry phases, count in this record's times, but not in its values.", "The remaining notes are on the crystal's structure and ground state.", "In rougher runs, whose k-points may differ, another magnetic order lies only 3.0 meV per Mn above the one that is given, and has a gap in r²SCAN+U that is about 0.3 eV narrower."]}, "run_times": {"this_property": ["r²SCAN+U finite-difference Γ-point phonons with their ground state (72 atoms, 24 k-points, spin-polarised): 2.1 h on 16 vCPUs (Intel Xeon).", "r²SCAN+U single point with Berry-phase polarisation, 55 runs (72 atoms, 36 k-points, spin-polarised): 44 s to 6.0 min each on 16 vCPUs, summing to 2.8 h.", "HSE06 single point (72 atoms, 6 k-points, spin-polarised): 2.6 min on 16 vCPUs (Intel Xeon).", "HSE06 DFPT permittivity and Born charges with their ground state (72 atoms, 6 k-points, further k-points of its own for the field's response, spin-polarised): 61 min on 32 vCPUs (Intel Xeon).", "PBEsol+U single point, 2 runs (72 atoms, spin-polarised): 22 s (16 k-points) and 33 s (48 k-points) on 16 vCPUs (Intel Xeon).", "PBEsol+U relaxation (72 atoms, 16 k-points, spin-polarised, 6 steps): 33 s on 16 vCPUs (Intel Xeon).", "PBEsol+U single point with band energies, 2 runs (72 atoms, 48 k-points, spin-polarised): 95 s (bands at 10 k-points) and 1.7 min (bands at 50 k-points) on 16 vCPUs.", "PBEsol+U DFPT Γ-point phonons, permittivity and Born charges with their ground state (72 atoms, 24 k-points, further k-points of its own for the field's response, spin-polarised): 2.2 h on 16 vCPUs (Intel Xeon).", "Together these used 149 vCPU-hours."]}}